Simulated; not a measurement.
{"formula": "LiSc(IO3)4", "space_group": "P-1", "property": "spin–orbit splittings at the band edges", "method": {"name": "r²SCAN with spin–orbit coupling", "program": "dft", "known_error": "In our tests on 11 semiconductors with no atom heavier than tellurium, r²SCAN's split-off energies were typically 5% under the measured ones (in Carrier and Wei, arXiv:cond-mat/0403409), while its gaps are usually too narrow, and its spin splittings have had only one test against measurement (Sakano et al., arXiv:1205.3005)."}, "notes": ["The bands, and so the gap, were made self-consistent with spin–orbit coupling, with no atom moved.", "The crystal has an inversion, which with time reversal keeps every level twofold, so no band's spins are split.", "Coordinates of k are in the reciprocal axes of the conventional cell.", "The remaining notes are on the crystal's structure and ground state.", "The gap in r²SCAN+rVV10 is typically 20 to 30% too narrow, by our tests."], "values": {"r²SCAN_gap_without_the_coupling_eV": 3.88, "r²SCAN_gap_with_the_coupling_eV": 3.82, "valence_top_at": "zone-boundary point k = (0.5, 0.5, 0.5)", "conduction_bottom_at": "zone-boundary point k = (0.5, 0, 0)", "valence_spin_splitting_meV": 0, "valence_spin_splitting_coefficient_α_eV_Å": 0, "conduction_spin_splitting_meV": 0, "conduction_spin_splitting_coefficient_α_eV_Å": 0}, "structure": {"cell": {"a": 4.843, "b": 6.398, "c": 8.513, "alpha": 86.02, "beta": 89.92, "gamma": 88.47}, "sites": [["Li", "1a", 0, 0, 0], ["Sc", "1c", 0, 0.5, 0], ["I", "2i", 0.0124, 0.797, 0.6578], ["I", "2i", 0.4911, 0.7229, 0.2607], ["O", "2i", 0.1393, 0.7592, 0.863], ["O", "2i", 0.2036, 0.035, 0.6059], ["O", "2i", 0.2478, 0.2751, 0.8937], ["O", "2i", 0.2471, 0.6126, 0.572], ["O", "2i", 0.2805, 0.5174, 0.1841], ["O", "2i", 0.2857, 0.9453, 0.1839]], "relaxed_in": "r²SCAN+rVV10", "starting_structure": "a guess, made by putting other elements into another crystal's structure, and relaxing or resizing it with learned potentials"}, "ground_state": {"method": "r²SCAN+rVV10", "program": "dft", "energy_above_hull_meV_per_atom": 3, "magnetic_order": "none"}, "notes_on_the_results": {"notes": ["Without the coupling, neither edge is a threefold level that lies clear of the other bands, so no split-off energy is given."]}, "run_times": {"this_property": ["r²SCAN single point (18 atoms, 36 k-points): 14 s on 4 vCPUs (Intel Xeon).", "r²SCAN single point (18 atoms, 144 k-points): 7 s on 16 vCPUs (AMD EPYC).", "r²SCAN single point with band energies, 3 runs (18 atoms, 36 k-points): from 7 s (bands at 60 k-points) to 8 s (bands at 154 k-points) on 16 vCPUs (AMD EPYC), summing to 22 s.", "r²SCAN+SOC single point with band energies (18 atoms, 36 k-points, with a search for the band edges over many further k-points): 15 s on 16 vCPUs (AMD EPYC).", "Together these used 13 vCPU-minutes."]}}